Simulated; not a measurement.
{"fragment": "NH2NH", "formula": "H3N2", "covered_by": "Cl*, 6 in the cell, or 5.9 a nm²", "face": "Ru(0001)", "about": "Part of a network of reactions for the thermal atomic layer deposition of Ru on itself. The slab was cut from the crystal at rev-vdW-DF2's lattice (a = 2.711, c = 4.276 Å), and is 6.4 Å thick, with its lowest 50% of atoms held. In rev-vdW-DF2's tests of this slab with Cl, CO and an adatom, a finer k-mesh than the energies' moved an energy of adsorption by up to 0.01 eV (0.5%), a wider cell (where the site was the same) by 0.01 eV (0.6%), and more held layers by 0.07 eV (3.3%), where the percentages are of those energies' mean size.", "method": "Plane-wave PAW DFT in our DFT code. rev-vdW-DF2 made the structures and vibrations, from starts that learned potentials proposed, and r²SCAN+rVV10, optB88-vdW and RPBE are single points on those structures. optB88-vdW is close kin to rev-vdW-DF2, so their agreement shows little. RPBE has no dispersion, so it binds large fragments too weakly, to the slab and to each other. A star marks what is adsorbed. Energies are electronic, with no zero-point energy unless they say so. PET-MAD ran with D3 dispersion. The slab is Ru64, with its lowest 32 atoms held, in a cell of 1.02 nm² by 22.5 Å, with a dipole correction. Its k-mesh is 2×2 shifted for structures and 3×3 shifted for energies, which are extrapolated from a Gaussian smearing of 0.2 eV. Each energy had a search for lower electronic states. rev-vdW-DF2's also tested for a magnet, and the other methods have spin only where it found one. In a bond or a structure the slab's atoms are marked (s) and the layer's (l), and z is from the slab's highest atom under the layer alone. Atoms count as bonded within 1.22 times the sum of their covalent radii plus 0.1 Å, and hollows of different stacking aren't told apart. Wavenumbers are with the slab held still, so by the reduced mass the stretch of a bond to one of its atoms is too low, by up to about half where that atom is much the lighter. The layer is held still too, so the stretch of a heavy atom's bond to one of its light atoms can be several times too low. The layer's copies are spectators, and whatever the equation names is added to them. Every structure has that same count, which stay whole on the slab but are arranged anew, and its energy is taken against the layer alone, as its own search arranged it, which needn't be the lowest way. What is added can squeeze the spectators into the rest of a small cell, which can cost more than on a wide face at this coverage. Only a metal atom that is added, bare or in a complex, may bond to spectators, and not if one of its ligands is their like. Any other bond to one counts as another species, and so as another step. Whether such a layer would form, or last at a process's temperature, isn't tested here.", "the_layer_alone_in_rev-vdW-DF2": {"copies_by_their_bonds": {"Cl to 3 Ru": 4, "Cl to 2 Ru": 2}}, "known_errors": ["Against 9 binding energies of H, O and small molecules on Ru, Rh and Ir, derived from measurements, the mean absolute error was 0.33 eV (29% of the mean size) in rev-vdW-DF2, 0.49 (43%) in r²SCAN+rVV10, 0.33 (29%) in optB88-vdW and 0.29 (25%) in RPBE. In rev-vdW-DF2, all of them were too strong. RPBE's error is mostly that of NH₃ and two alkanes, which it binds too weakly or not at all. In rev-vdW-DF2, 7 differences between them of over 0.2 eV (0.61 on average) were 25% off, and 100% had the right sign. So rev-vdW-DF2 missed our pass mark (0.2 eV and 25%, with differences under 50% off and 85% right in sign). Trends between faces are barely tested. No measured case had a halogen, a precursor or a large ligand, or was on Mo or a compound.", "That check is of clean faces. Among spectators only two values were checked, water's binding among O on Ru and CO's barrier to burning among O on Rh (with 0.44 of a layer, against the measured 0.5), and the mean absolute error was 0.18 eV (20% of the mean size) in rev-vdW-DF2, 0.33 (37%) in r²SCAN+rVV10, 0.18 (21%) in optB88-vdW and 0.27 (30%) in RPBE. These are too few for a pass.", "A lower arrangement may exist. A fragment that is no step's reactant has seldom had such a start.", "Of 161 random states and tops on covered faces, a search twice as long from another seed found one lower by over 0.1 eV for 29 (18%), by 1.12 eV at most, and only a higher one for 25. It found one for 1 of the 2 that had none.", "In 14 random cases with no spin in the narrower cells, VASP's r²SCAN+rVV10 gave the saddles' heights over their two ends within 0.008 eV of this program's on average (1.0% of their mean size), and 0.04 eV at worst."], "search": "The learned potential PET-MAD relaxed 72 starts, and then 32 changes to the lowest. Another learned potential relaxed the lowest again. DFT relaxed 5 of the proposed structures.", "reaction": "2 NH3(g) → NH2NH* + 1.5 H2(g)", "its_energy_eV": {"covered": {"rev-vdW-DF2": 0.48, "r²SCAN+rVV10": 0.55, "optB88-vdW": 0.4, "RPBE": 1.52, "range": "1.12 eV, 152% of their mean size (0.15 eV without RPBE)", "signs": "agree"}, "clean": {"rev-vdW-DF2": 0.04, "r²SCAN+rVV10": 0.05, "optB88-vdW": 0.08, "RPBE": 1.09}}, "rise_from_the_clean_face_eV": {"rev-vdW-DF2": 0.44, "r²SCAN+rVV10": 0.5, "optB88-vdW": 0.32, "RPBE": 0.44, "range": "0.18 eV, 42% of their mean size (0.18 eV without RPBE)", "signs": "agree"}, "in_rev-vdW-DF2": {"bonded": "N to 2 Ru; N to 1 Ru", "bonded_on_the_clean_face": "N to 2 Ru; N to 1 Ru", "bonds_to_the_slab_Å": {"N1–Ru(s)": [2.08, 2.15], "N3–Ru(s)": [2.16]}, "own_bonds_Å": {"N1–H2": 1.03, "N1–N3": 1.44, "N3–H4": 1.03, "N3–H5": 1.04}, "bader_charge_e": -0.19, "bader_charges_e": {"N1": -0.69, "H2": 0.38, "N3": -0.7, "H4": 0.39, "H5": 0.42}, "work_function_eV": {"the_layer_alone": 5.26, "with_it": 4.91}, "wavenumbers_cm-1": "220 239 353 407 501 678 718 921 1060 1213 1290 1558 3108 3293 3320", "to_the_nearest_spectators_Å": ["H5–Cl(l) 2.24", "H4–Cl(l) 3.15", "H2–Cl(l) 3.16"], "structure_Å": "N1 0.00 0.00 1.68; H2 -0.04 -0.62 2.50; N3 -0.03 1.40 2.03; H4 0.81 1.67 2.56; H5 -0.90 1.65 2.54; Ru(s) -1.45 -0.29 0.11; Ru(s) 1.19 -0.28 0.00; Ru(s) -0.11 2.09 -0.01; Cl(l) -3.03 2.35 2.36; Cl(l) 2.48 4.29 2.06; Cl(l) 0.55 -3.69 2.06"}, "run_times": ["a search for a fragment's layers with the learned potential PET-MAD (77 atoms): 969 s on 16 vCPUs (AMD EPYC).", "anneals by molecular dynamics, and relaxations with a learned potential, and not DFT (70 atoms): 92 s on one shared H100.", "relaxations with a learned potential, and not DFT, 2 runs (70 to 75 atoms): 1 to 2 s each on one shared H100.", "rev-vdW-DF2 relaxation of a slab in our DFT code, 9 runs (70 to 75 atoms): 33 to 265 s each on 16 vCPUs (AMD EPYC, Intel Xeon).", "rev-vdW-DF2 single point on a slab in our DFT code, with a search for lower electronic states, 3 runs (70 to 75 atoms): 41 to 278 s each on 16 vCPUs (AMD EPYC, Intel Xeon).", "a search for a fragment's poses with the learned potential PET-MAD (69 atoms): 149 s on 16 vCPUs (AMD EPYC).", "a search for a fragment's poses among spectators with the learned potential PET-MAD (75 atoms): 193 s on 16 vCPUs (AMD EPYC).", "r²SCAN+rVV10 single point on a slab in our DFT code, with a search for lower electronic states, 2 runs (70 to 75 atoms): 159 to 198 s each on 16 vCPUs (Intel Xeon).", "optB88-vdW single point on a slab in our DFT code, with a search for lower electronic states, 2 runs (70 to 75 atoms): 43 to 57 s each on 16 vCPUs (AMD EPYC, Intel Xeon).", "RPBE single point on a slab in our DFT code, with a search for lower electronic states, 2 runs (70 to 75 atoms): 26 to 76 s each on 16 vCPUs (AMD EPYC, Intel Xeon).", "rev-vdW-DF2 force constants of an adsorbate by finite differences in our DFT code (75 atoms): 381 s on 16 vCPUs (AMD EPYC)."]}